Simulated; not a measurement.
{"formula": "Ca2LuReO6", "space_group": "P2_1/c", "property": "magnetic ground state among collinear orders", "method": {"name": "r²SCAN", "program": "dft", "known_error": "On insulators without a U in our tests, it told rightly whether a magnet has a net moment or is an antiferromagnet in 124 of 135, missed measured ordered moments by 0.4 μB on average, and gave an order to 9 of 22 that really have none. Its competing phases and elements may have used any of our builds. Put on one zero, their energies agreed within 0.13 meV per atom in nine of ten, but about one magnetic run in fifty ended in another state."}, "notes": ["The moments are spins alone, and a site's is that within a sphere whose radius is about 0.4 of its atom's shortest bond. That holds only a third to three quarters of a 4d or 5d ion's spin.", "A label such as O1 counts that element's sites, in the structure's order.", "The values with spin–orbit coupling rest on a further run, with no atom moved and the spins started along c. All the others leave it out.", "The magnetic orders were compared without spin–orbit coupling, which is strong on Re, and can change which is lowest."], "caution": "Some of these results are doubtful; see the notes after them.", "values": {"magnetic_order": "antiferromagnetic", "kind_of_order_is_decided_in_this_method": true, "net_moment_μB_per_formula_unit": 0.0, "site_moments_μB": {"Re": [0.91, -0.91], "O1": [0.03, -0.03], "O2": [0.07, -0.07], "O3": [0.03, -0.03]}, "with_spin_orbit": {"sizes_of_spin_moments_μB": {"Re": 0.87}}, "without_it_on_the_same_k_points": {"sizes_of_spin_moments_μB": {"Re": 0.91}}, "list_of_orders": [{"order": "the ground state's order (spins opposed in all of the Re–Re pairs at 5.54 Å, all at 5.61 Å, none at 5.63 Å and none at 5.74 Å)", "energy_meV_per_magnetic_atom": -1.4}, {"order": "parallel spins", "energy_meV_per_magnetic_atom": 0}, {"order": "spins opposed in none of the Re–Re pairs at 5.54 Å, half at 5.61 Å, half at 5.63 Å and all at 5.74 Å", "energy_meV_per_magnetic_atom": 2.3}, {"order": "spins opposed in half of the Re–Re pairs at 5.54 Å, none at 5.61 Å, half at 5.63 Å and none at 5.74 Å", "energy_meV_per_magnetic_atom": 4.1}]}, "structure": {"cell": {"a": 5.543, "b": 5.741, "c": 9.679, "beta": 125.21}, "sites": [["Ca", "4e", 0.2658, 0.0543, 0.7478], ["Lu", "2a", 0, 0, 0], ["Re", "2d", 0.5, 0, 0.5], ["O", "4e", 0.1613, 0.0373, 0.2655], ["O", "4e", 0.2675, 0.6936, 0.0568], ["O", "4e", 0.3754, 0.2188, 0.0581]], "relaxed_in": "r²SCAN", "starting_structure": "a calculated one from the Open Quantum Materials Database"}, "ground_state": {"method": "r²SCAN", "program": "dft", "energy_above_hull_meV_per_atom": 24}, "notes_on_the_results": {"notes": ["By their coarse meshes of k-points, the list's energies can be several meV off.", "Spins are opposed in all of the Re–Re pairs at 5.54 Å and in all at 5.61 Å. The spins form alternating (100) layers, 4.5 Å apart.", "This is the lowest state found from ten collinear starts. The list's distances and energies, per Re, are from rougher runs with fewer k-points, on the structure relaxed from parallel spins. With the full k-points, and relaxed only where that promised a gain, this state lies 1.2 meV per Re below parallel spins. Relaxing this order promised next to no gain, so its structure is the one to which the parallel start relaxed. The list leaves out further states, from +5.5 up.", "The ground state's band edges weren't searched for again with spin–orbit coupling, so its gap with that may be too wide.", "Without a U, the gap in r²SCAN of a compound with moments on an open d shell can be several times too narrow."]}}